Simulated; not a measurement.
{"material": "amorphous SiO₂/largely crystalline HfO₂ with an oxide layer of 75% Ti and 25% Li", "family": "dipole layers between amorphous silica and largely crystalline hafnia", "design": {"dopant": "Li", "codopant": "Ti", "share": 75}, "added_cations_1e14_per_cm2": {"Li": 1.81, "Ti": 5.44}, "method": "Learned potentials made this structure. NEP89 quenched the two films, and PET-MAD relaxed them, and then, with every mass set to 25 u, melted the middle of the stack at 5000 K, held it at 3200 K for 4.5 ps, cooled it to 1400 K in 9 ps and then to 100 K, and relaxed it. r²SCAN at 500 eV (PAW, Γ point, dipole correction) then relaxed it for up to 12 steps, towards 0.12 eV/Å. Atoms tagged 0 stayed where the potentials put them, and those tagged 2 moved as one body. The undoped stacks' and crystalline oxides' values were calculated beforehand in the DFT code, with the same PAW files. A threshold shift is the vacuum step of a blank, which is the same stack with a layer of HfO₂, less this stack's.", "check_against_measurements": "This method missed its check: for six elements, differences between mean shifts were 0.32 V off, where 0.25 was allowed and predicting no change gives 0.44. That supports a large change's direction, and not its size. The other quantities are unchecked. No measured shift was compared for Li. Measured with Ti alone, in other stacks: about +0.25 V for 1 nm of its oxide (Maeng et al., Applied Physics Letters 96, 082905, 2010).", "limits": "There is no silicon channel, gate metal or fixed charge, and the layer was put at the interface by hand. The potentials have no explicit long-range electrostatics. PET-MAD's energies favour large dipoles more than r²SCAN's do, so it probably exaggerates differences between layers. The slab's free faces can set its gap. The melt's height is fixed by an assumed volume for each oxide, which the added thickness mostly repeats.", "note": "This is one small glass. Its step scatters from glass to glass by 0.6 to 1.2 V, depending on the layer, so only the mean of many is a prediction. A state's shares are as the DFT code divides it among the atoms, and another division would give other shares.", "zero_of_the_shifts": "The blank only adds HfO₂ to HfO₂, which should shift nothing, yet its vacuum step lies 0.26 ± 0.05 V from that of the stack with no layer, for an unknown cause. So the zero of these shifts is unsure by about that much, and those from the blank were mostly more negative than the measured ones.", "threshold_shift_of_all_cells_V": {"mean": -0.454, "standard_error": 0.077, "cells": 128, "mean_from_the_stack_with_no_layer": -0.189}, "r2SCAN": {"vacuum_step_hafnia_less_silica_eV": -1.477, "slab_gap_eV": 3.105, "highest_filled_state_shares": {"O": 0.95, "Si": 0.0, "Hf": 0.05, "Ti": 0.0, "Li": 0.0}, "lowest_empty_state_shares": {"O": 0.19, "Si": 0.01, "Hf": 0.02, "Ti": 0.78, "Li": 0.0}, "threshold_shift_V": -0.198, "largest_force_left_eV_per_angstrom": 0.087, "dopants": {"Li": {"effective_coordination_number": 3.2, "oxygen_bond_angstrom": 2.039, "share_of_its_oxygens_on_Si": 0.43, "share_of_its_oxygens_on_Hf": 0.71}, "Ti": {"effective_coordination_number": 4.51, "oxygen_bond_angstrom": 1.889, "share_of_its_oxygens_on_Si": 0.44, "share_of_its_oxygens_on_Hf": 0.6}}, "Si_O_Si_bridges": 41, "oxygens_on_one_Si": 14, "O_O_bonds": 0}, "structure_from_the_learned_potentials": {"cell_angstrom": [10.5, 10.5, 29.0], "elements": "O O O Si O O O Si Si Si O O O O Si O O O O O O O O O O Si Si O O O Si Si O Si O O Si O O O Si Si Si O Si O O Si O O O O O O O O Si O Si O O Si Si O Si O Si Si O Si O O O Hf O O Hf O O Hf O O O Hf O O Hf Hf Hf O O Hf Hf O O O Hf Hf O O O O O O O Hf O Hf Hf Hf O O O O O O O Hf O O Hf O O Hf O Hf O O O Hf Hf O Hf O O O O O O O O Hf Hf O O O O Ti O O O Ti Ti Li O O O Ti O O Li O Ti O Ti", "tags": "100111011010110110000010100110101110001000001010011100100010110000110111221221111112122221112211212222122111121212221111221121111111212112222121111111111111111111111", "positions_angstrom": [[3.936, 6.02, 14.643], [8.244, 7.063, 5.408], [1.873, 1.411, 7.227], [2.167, 4.563, 11.0], [1.934, 4.858, 12.564], [2.231, 6.058, 10.36], [1.326, 9.439, 7.496], [7.113, 6.234, 11.209], [10.213, 2.885, 9.811], [7.905, 9.722, 8.703], [6.178, 5.099, 11.879], [9.821, 8.393, 6.686], [8.445, 6.424, 12.127], [2.296, 2.557, 13.92], [4.308, 3.884, 6.616], [2.011, 0.849, 11.955], [5.908, 3.037, 10.301], [9.495, 9.501, 9.033], [7.973, 9.884, 5.492], [5.726, 4.216, 5.893], [7.394, 2.097, 5.76], [3.8, 10.243, 7.721], [0.026, 2.648, 13.091], [7.485, 3.846, 7.809], [7.45, 5.883, 9.652], [7.238, 3.66, 6.196], [0.405, 1.994, 6.976], [1.13, 3.486, 10.337], [3.041, 1.922, 16.381], [1.698, 5.361, 7.963], [6.753, 9.138, 11.426], [2.68, 9.256, 8.344], [3.621, 3.937, 10.751], [5.374, 9.866, 13.942], [9.558, 1.856, 10.887], [7.784, 0.582, 7.822], [1.443, 4.853, 6.432], [3.001, 4.612, 5.922], [5.17, 2.816, 12.891], [8.394, 4.509, 5.418], [8.338, 4.94, 8.667], [3.43, 1.327, 7.616], [1.965, 6.646, 8.902], [0.536, 7.417, 8.959], [9.077, 6.575, 13.612], [4.382, 4.26, 8.22], [9.299, 4.2, 9.709], [0.031, 8.687, 8.089], [7.431, 8.528, 7.664], [2.4, 9.65, 9.914], [5.702, 9.95, 12.346], [8.17, 9.107, 12.166], [0.649, 3.451, 6.339], [0.347, 5.81, 5.629], [6.947, 9.84, 9.979], [4.195, 2.248, 6.529], [9.213, 5.822, 5.944], [9.158, 5.789, 7.571], [6.233, 3.481, 11.853], [9.852, 1.128, 6.096], [4.855, 8.41, 14.376], [1.249, 1.472, 13.272], [8.248, 0.815, 6.268], [3.086, 7.684, 8.283], [8.273, 8.459, 6.249], [10.147, 2.132, 8.372], [1.883, 9.778, 11.451], [4.473, 3.29, 9.555], [3.798, 1.894, 9.089], [9.056, 2.165, 12.414], [2.6, 8.689, 12.417], [6.262, 7.611, 11.213], [9.162, 0.998, 21.316], [5.239, 9.834, 22.017], [9.976, 6.163, 19.477], [3.965, 2.692, 23.215], [5.438, 6.155, 21.705], [2.769, 2.683, 18.79], [9.44, 7.976, 20.89], [3.667, 7.886, 19.261], [9.536, 5.142, 16.954], [7.542, 4.633, 18.413], [8.13, 10.233, 18.86], [2.858, 7.717, 22.961], [7.77, 3.133, 12.294], [1.07, 4.368, 21.522], [5.332, 2.622, 21.674], [7.792, 0.955, 22.853], [0.4, 6.364, 21.504], [7.988, 3.408, 15.311], [2.536, 9.268, 18.562], [6.235, 0.398, 19.106], [2.618, 4.371, 22.824], [3.419, 9.672, 23.41], [9.059, 3.831, 20.958], [7.162, 6.85, 20.584], [10.5, 2.566, 21.782], [2.966, 7.708, 14.11], [6.037, 8.103, 22.506], [6.887, 5.942, 23.202], [3.824, 4.275, 21.179], [6.352, 4.34, 21.298], [5.421, 2.545, 15.553], [8.752, 9.476, 22.815], [1.164, 8.312, 22.052], [9.442, 8.028, 18.736], [9.065, 0.587, 16.411], [2.789, 10.314, 16.952], [4.746, 2.402, 17.553], [8.013, 7.576, 22.376], [10.026, 2.38, 18.636], [9.161, 2.625, 23.334], [7.987, 6.473, 14.821], [1.487, 2.701, 23.387], [1.588, 6.126, 23.266], [1.142, 0.709, 21.846], [10.482, 9.778, 19.26], [6.574, 6.376, 18.676], [1.028, 0.805, 17.343], [4.784, 6.008, 19.636], [10.249, 9.805, 21.253], [3.892, 7.745, 21.303], [7.781, 7.684, 17.792], [9.406, 4.317, 18.957], [6.176, 0.012, 23.592], [2.974, 4.774, 19.331], [5.317, 9.303, 19.92], [2.383, 8.886, 15.597], [5.022, 7.609, 17.678], [4.371, 6.047, 16.508], [7.449, 1.469, 15.608], [9.872, 8.007, 13.887], [7.924, 4.268, 22.7], [1.086, 4.426, 18.394], [6.455, 0.894, 21.288], [2.717, 6.433, 17.728], [0.587, 0.189, 14.01], [6.686, 2.707, 23.183], [9.317, 6.001, 22.712], [3.842, 0.896, 21.339], [4.043, 5.983, 23.224], [0.92, 5.951, 16.864], [2.717, 1.091, 22.985], [6.794, 1.642, 17.463], [4.2, 4.376, 17.599], [0.269, 9.51, 11.562], [5.417, 2.274, 19.51], [9.683, 9.676, 12.974], [4.151, 0.432, 14.209], [2.109, 6.426, 20.184], [4.627, 0.312, 17.697], [9.649, 0.655, 18.1], [4.15, 2.221, 14.289], [6.965, 7.851, 15.925], [1.445, 6.292, 14.932], [0.086, 7.768, 17.148], [8.642, 0.892, 13.303], [7.955, 5.008, 16.032], [9.931, 5.194, 13.826], [6.608, 10.278, 14.898], [0.388, 8.771, 15.51], [6.325, 5.736, 16.555], [1.544, 2.651, 17.442], [1.241, 3.934, 15.943], [1.073, 4.506, 14.128]]}, "structure_after_r2SCAN": {"cell_angstrom": [10.5, 10.5, 29.0], "elements": "O O O Si O O O Si Si Si O O O O Si O O O O O O O O O O Si Si O O O Si Si O Si O O Si O O O Si Si Si O Si O O Si O O O O O O O O Si O Si O O Si Si O Si O Si Si O Si O O O Hf O O Hf O O Hf O O O Hf O O Hf Hf Hf O O Hf Hf O O O Hf Hf O O O O O O O Hf O Hf Hf Hf O O O O O O O Hf O O Hf O O Hf O Hf O O O Hf Hf O Hf O O O O O O O O Hf Hf O O O O Ti O O O Ti Ti Li O O O Ti O O Li O Ti O Ti", "tags": "100111011010110110000010100110101110001000001010011100100010110000110111221221111112122221112211212222122111121212221111221121111111212112222121111111111111111111111", "positions_angstrom": [[4.015, 5.769, 14.499], [8.244, 7.063, 5.408], [1.873, 1.411, 7.227], [2.168, 4.54, 10.961], [1.858, 4.828, 12.512], [2.239, 6.044, 10.352], [1.326, 9.439, 7.496], [7.158, 6.201, 11.186], [10.212, 2.878, 9.803], [7.905, 9.722, 8.703], [6.248, 5.066, 11.9], [9.821, 8.393, 6.686], [8.578, 6.377, 11.977], [2.416, 2.474, 13.833], [4.308, 3.884, 6.616], [2.092, 0.8, 11.893], [5.931, 3.045, 10.263], [9.495, 9.501, 9.033], [7.973, 9.884, 5.492], [5.726, 4.216, 5.893], [7.394, 2.097, 5.76], [3.8, 10.243, 7.721], [0.087, 2.616, 13.056], [7.485, 3.846, 7.809], [7.42, 5.874, 9.617], [7.238, 3.66, 6.196], [0.405, 1.994, 6.976], [1.148, 3.464, 10.287], [3.333, 1.839, 16.197], [1.698, 5.361, 7.963], [6.806, 9.106, 11.422], [2.68, 9.256, 8.344], [3.634, 3.934, 10.752], [5.47, 9.675, 13.928], [9.597, 1.828, 10.883], [7.784, 0.582, 7.822], [1.443, 4.853, 6.432], [3.001, 4.612, 5.922], [5.212, 2.709, 12.821], [8.394, 4.509, 5.418], [8.338, 4.94, 8.667], [3.43, 1.327, 7.616], [1.965, 6.646, 8.902], [0.536, 7.417, 8.959], [9.106, 6.595, 13.495], [4.382, 4.26, 8.22], [9.293, 4.192, 9.715], [0.031, 8.687, 8.089], [7.431, 8.528, 7.664], [2.435, 9.643, 9.899], [5.754, 9.912, 12.343], [8.23, 9.079, 12.152], [0.649, 3.451, 6.339], [0.347, 5.81, 5.629], [6.96, 9.826, 9.985], [4.195, 2.248, 6.529], [9.213, 5.822, 5.944], [9.158, 5.789, 7.571], [6.266, 3.443, 11.823], [9.852, 1.128, 6.096], [4.945, 8.193, 14.24], [1.332, 1.447, 13.192], [8.248, 0.815, 6.268], [3.086, 7.684, 8.283], [8.273, 8.459, 6.249], [10.147, 2.132, 8.372], [1.937, 9.725, 11.43], [4.481, 3.286, 9.549], [3.798, 1.894, 9.089], [9.1, 2.144, 12.406], [2.643, 8.603, 12.355], [6.314, 7.578, 11.238], [9.511, 0.791, 21.082], [5.588, 9.627, 21.783], [10.288, 5.977, 19.152], [4.314, 2.485, 22.981], [5.787, 5.948, 21.471], [3.012, 2.462, 18.654], [9.796, 7.759, 20.672], [4.033, 7.693, 18.994], [9.669, 4.982, 16.752], [7.761, 4.322, 18.538], [8.453, 9.93, 18.624], [3.207, 7.51, 22.727], [7.805, 3.086, 12.246], [1.419, 4.161, 21.288], [5.681, 2.415, 21.44], [8.141, 0.748, 22.619], [0.75, 6.157, 21.27], [8.292, 3.158, 15.07], [2.911, 9.063, 18.252], [6.576, 0.192, 18.882], [2.967, 4.164, 22.59], [3.768, 9.465, 23.176], [9.427, 3.628, 20.75], [7.503, 6.674, 20.335], [10.849, 2.359, 21.548], [3.062, 7.493, 13.964], [6.387, 7.896, 22.272], [7.236, 5.735, 22.968], [4.174, 4.068, 20.945], [6.702, 4.133, 21.064], [5.717, 2.292, 15.365], [9.101, 9.269, 22.581], [1.513, 8.105, 21.818], [9.628, 7.892, 18.553], [9.317, 0.282, 16.178], [3.102, 10.159, 16.671], [5.101, 2.217, 17.37], [8.362, 7.37, 22.142], [10.315, 2.19, 18.307], [9.51, 2.418, 23.1], [7.922, 6.566, 14.597], [1.836, 2.494, 23.153], [1.938, 5.919, 23.032], [1.491, 0.502, 21.612], [10.806, 9.601, 19.04], [6.909, 6.083, 18.44], [1.337, 0.605, 17.094], [5.106, 5.808, 19.39], [10.599, 9.598, 21.019], [4.241, 7.538, 21.069], [8.049, 7.422, 17.535], [9.637, 4.103, 18.742], [6.525, -0.195, 23.358], [3.283, 4.571, 19.129], [5.64, 9.091, 19.655], [2.516, 8.716, 15.395], [5.38, 7.36, 17.37], [4.721, 5.783, 16.274], [7.716, 1.25, 15.383], [10.024, 7.936, 13.766], [8.273, 4.061, 22.466], [1.375, 4.231, 18.234], [6.804, 0.686, 21.054], [3.04, 6.233, 17.483], [0.65, 0.159, 13.903], [7.035, 2.5, 22.949], [9.666, 5.794, 22.478], [4.191, 0.688, 21.105], [4.392, 5.776, 22.99], [1.126, 5.834, 16.851], [3.067, 0.884, 22.751], [7.146, 1.443, 17.283], [4.421, 4.141, 17.391], [0.317, 9.476, 11.498], [5.739, 2.068, 19.302], [9.775, 9.624, 12.929], [4.253, 0.231, 14.296], [2.435, 6.238, 19.952], [4.938, 0.159, 17.471], [9.988, 0.431, 17.825], [4.265, 2.053, 14.262], [7.129, 7.992, 15.85], [1.504, 6.162, 14.85], [0.319, 7.646, 17.006], [8.683, 0.863, 13.298], [8.304, 4.874, 15.545], [9.828, 5.161, 13.94], [6.748, 10.0, 14.865], [0.558, 8.634, 15.397], [6.672, 5.218, 16.386], [1.806, 2.484, 17.305], [1.369, 3.783, 15.824], [1.089, 4.444, 14.116]]}, "run_times": ["melt and quench of 2 cells with the learned potential PET-MAD, 64 runs (165 atoms): 2,270 to 5,485 s each on 4 vCPUs (AMD EPYC, Intel Xeon).", "r²SCAN relaxation, 128 runs (165 atoms): 124 to 843 s each on 16 vCPUs (AMD EPYC, Intel Xeon).", "HSE06 single point, 4 runs (165 atoms): 485 to 1,230 s each on 16 vCPUs (AMD EPYC, Intel Xeon)."]}